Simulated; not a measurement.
{"formula": "KHg2AlSe4", "space_group": "I222", "property": "band gap", "method": {"name": "HSE06, without phonons or spin–orbit coupling, but for the values that name the coupling", "program": "dft", "known_error": "In our tests on 150 semiconductors to which it gave 1 to 4 eV, HSE06 missed the measured gap by 0.3 eV on average, and was up to about 1 eV too narrow in ionic ones."}, "notes": ["The change that spin–orbit coupling makes to the gap is from HSE06 made self-consistent with it.", "Coordinates of k are in the reciprocal axes of the conventional cell."], "structure": {"cell": {"a": 6.74, "b": 7.927, "c": 8.554}, "sites": [["K", "2a", 0, 0, 0], ["Hg", "4j", 0, 0.5, 0.1815], ["Al", "2c", 0, 0, 0.5], ["Se", "8k", 0.2018, 0.1839, 0.3435]], "relaxed_in": "r²SCAN+rVV10", "starting_structure": "a calculated one from the Alexandria database"}, "values": {"band_gap_eV": 1.9, "gap_type": "indirect", "valence_top_at": "zone-boundary point k = (0, 0, 1)", "conduction_bottom_at": "Γ", "least_direct_gap_eV": 2.17, "least_direct_gap_at": "Γ", "band_gap_with_spin_orbit_eV": 1.88, "least_direct_gap_with_spin_orbit_eV": 2.12}, "ground_state": {"method": "r²SCAN+rVV10", "program": "dft", "energy_above_hull_meV_per_atom": 26, "band_gap_eV": 1.33, "band_gap_with_spin_orbit_eV": 1.31, "magnetic_order": "none"}, "run_times": {"this_property": ["HSE06 single point with band energies, 2 runs (8 atoms, bands at 1 k-point): 6 s (3×3×3 k-mesh) and 34 s (4×4×4 k-mesh) on 16 vCPUs.", "HSE06+SOC single point with band energies (8 atoms, 3×3×3 k-mesh, bands at 1 k-point): 2.1 min on 16 vCPUs (Intel Xeon).", "Together these used 44 vCPU-minutes."]}}